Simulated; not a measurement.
{"formula": "NaYTeS", "space_group": "R3m", "property": "electric field gradients and quadrupole couplings", "method": {"name": "r²SCAN+rVV10", "program": "dft", "known_error": "In our tests on 74 crystals, 83 quadrupole couplings of various elements lay typically 10% from the measured ones, and within 25% four times in five, though small ones can be far off."}, "notes": ["The gradients are for atoms at rest. Vzz is the tensor's principal value of largest size. A coupling is the size of eQVzz/h, for the isotope's tabulated quadrupole moment Q (Stone, IAEA, INDC(NDS)-0833, 2021).", "Spin–orbit coupling is left out, which can move the gradients at and beside Te. In our tests it moved some heavy elements' by next to nothing, and Bi's in Bi₂Se₃ by over half.", "The remaining notes are on the crystal's structure and ground state.", "The gap in r²SCAN+rVV10 is typically 20 to 30% too narrow, by our tests.", "With spin–orbit coupling a gap in r²SCAN+rVV10 is usually too narrow, so it needn't be nearer the real one than the gap without."], "structure": {"cell": {"a": 4.166, "c": 21.139}, "sites": [["Na", "3a", 0, 0, 0], ["Y", "3a", 0, 0, 0.4825], ["Te", "3a", 0, 0, 0.2378], ["S", "3a", 0, 0, 0.7499]], "relaxed_in": "r²SCAN+rVV10", "starting_structure": "a calculated one from the Open Quantum Materials Database"}, "values": {"sites": {"Na": {"Vzz_1e21_V_per_m2": -0.054, "asymmetry": 0.0, "Vzz_axis": "along c", "isotope": "23Na", "quadrupole_coupling_size_MHz": 0.135, "highest_NQR_line_MHz": 0.068}, "Y": {"Vzz_1e21_V_per_m2": 1.2, "asymmetry": 0.0}, "Te": {"Vzz_1e21_V_per_m2": 4.61, "asymmetry": 0.0}, "S": {"Vzz_1e21_V_per_m2": -1.11, "asymmetry": 0.0, "isotope": "33S", "quadrupole_coupling_size_MHz": 1.87, "highest_NQR_line_MHz": 0.934}}}, "ground_state": {"method": "r²SCAN+rVV10", "program": "dft", "energy_above_hull_meV_per_atom": 41, "magnetic_order": "none"}, "run_times": {"this_property": ["r²SCAN+rVV10 single point with electric field gradients (4 atoms, 392 k-points): 19 s on 4 vCPUs (Intel Xeon)."]}}